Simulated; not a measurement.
{"material": "amorphous SiO₂/largely crystalline HfO₂ with an oxide layer of U, at 10.9×10¹⁴ cations/cm²", "family": "thinner and thicker dipole layers between amorphous silica and largely crystalline hafnia", "design": {"dopant": "U", "codopant": null, "share": 50, "cations": 12}, "added_cations_1e14_per_cm2": {"U": 10.88}, "method": "Learned potentials made this structure. NEP89 quenched the two films, and PET-MAD relaxed them, and then, with every mass set to 25 u, melted the middle of the stack at 5000 K, held it at 3200 K for 4.5 ps, cooled it to 1400 K in 9 ps and then to 100 K, and relaxed it. r²SCAN at 500 eV (PAW, Γ point, dipole correction) then relaxed it for up to 12 steps, towards 0.12 eV/Å. Atoms tagged 0 stayed where the potentials put them, and those tagged 2 moved as one body. The undoped stacks' and crystalline oxides' values were calculated beforehand in the DFT code, with the same PAW files. A threshold shift is the vacuum step of a blank, which is the same stack with a layer of HfO₂, less this stack's. The blank's layer has as many cations as this one. What HSE06 adds to the blank is taken from a blank with eight. No cell was tested for whether bonds still join the silica to the hafnia.", "check_against_measurements": "At this dose the method failed its check. With La, Al and Y, mean shifts from the blank were 0.37 V off, where predicting no shift gives 0.29, though the three came out in the measured order. From the stack with no layer, which wasn't the check's zero, they were 0.20 V off. The measured values were interpolated or scaled from other doses, and the other elements and quantities are unchecked at this one. No measured shift was compared for U.", "limits": "There is no silicon channel, gate metal or fixed charge, and the layer was put at the interface by hand. The potentials have no explicit long-range electrostatics. PET-MAD's energies favour large dipoles more than r²SCAN's do, so it probably exaggerates differences between layers. The slab's free faces can set its gap. The melt's height is fixed by an assumed volume for each oxide, which the added thickness mostly repeats.", "note": "This is one small glass. Its step scatters from glass to glass by 0.6 to 1.2 V, depending on the layer, so only the mean of many is a prediction. A state's shares are as the DFT code divides it among the atoms, and another division would give other shares.", "zero_of_the_shifts": "The blank only adds HfO₂ to HfO₂, which should shift nothing, yet its vacuum step lies 0.41 ± 0.05 V from that of the stack with no layer, for an unknown cause. So the zero of these shifts is unsure by about that much, and those from the blank were mostly more negative than the measured ones. This layer's mean shift is negative from the blank and positive from the stack with no layer, so the calculation doesn't show which way it moves a threshold.", "threshold_shift_of_all_cells_V": {"mean": -0.301, "standard_error": 0.068, "cells": 117, "mean_from_the_stack_with_no_layer": 0.096}, "r2SCAN": {"vacuum_step_hafnia_less_silica_eV": -0.718, "slab_gap_eV": 1.019, "highest_filled_state_shares": {"O": 0.95, "Si": 0.0, "Hf": 0.05, "U": 0.0}, "lowest_empty_state_shares": {"O": 0.08, "Si": 0.0, "Hf": 0.0, "U": 0.92}, "threshold_shift_V": -0.938, "largest_force_left_eV_per_angstrom": 0.106, "dopants": {"U": {"effective_coordination_number": 4.09, "oxygen_bond_angstrom": 1.984, "share_of_its_oxygens_on_Si": 0.14, "share_of_its_oxygens_on_Hf": 0.33}}, "Si_O_Si_bridges": 44, "oxygens_on_one_Si": 8, "O_O_bonds": 0}, "structure_from_the_learned_potentials": {"cell_angstrom": [10.5, 10.5, 33.0], "elements": "O Si O O Si O O O O O O O Si Si O O Si Si O O Si O O O O O O Si Si O Si Si O Si Si Si O Si O O O Si Si O O O O O Si Si O O Si Si O O O O O O Si O O O O Si O O O O Si O O O O Hf O O Hf O O O O O O O Hf O O O O O O Hf O O O O Hf O O O Hf Hf O O Hf Hf O O O O O O O O Hf O Hf O Hf Hf O Hf O Hf O Hf O Hf Hf O Hf O O Hf O Hf Hf O O Hf O Hf O O U O O O O O O O O U O O O U U O O O U U U O U O U O O O O O O U O O U O O O O O O O O O U O", "tags": "111010100010011100000100100111111011000101011111000100100001010010110010122222112211112221212122112212111122211111121222122221212111212122211211111111111111111111111111111111111111111111111111", "positions_angstrom": [[2.473, 5.584, 10.007], [5.029, 0.74, 14.384], [7.342, 1.339, 19.132], [10.174, 3.996, 5.381], [3.642, 3.048, 13.561], [6.128, 1.006, 5.858], [5.865, 0.984, 10.513], [4.032, 7.667, 8.482], [0.287, 7.834, 7.696], [8.171, 8.088, 8.046], [0.709, 5.211, 19.086], [9.475, 1.37, 5.772], [5.433, 10.312, 6.753], [3.376, 4.305, 9.681], [9.674, 8.705, 10.059], [0.397, 1.732, 11.237], [9.619, 8.668, 8.446], [2.504, 10.096, 7.014], [2.319, 4.42, 5.759], [2.261, 8.677, 6.212], [0.765, 8.012, 6.152], [6.744, 7.031, 9.994], [1.303, 0.606, 6.642], [10.314, 9.224, 5.541], [9.827, 5.742, 16.844], [5.412, 8.695, 6.435], [7.575, 3.194, 5.682], [1.64, 5.114, 13.316], [5.399, 10.178, 11.408], [4.833, 4.428, 10.379], [6.818, 7.344, 11.565], [1.647, 2.718, 11.483], [9.873, 3.923, 10.007], [4.936, 7.294, 7.178], [5.77, 4.508, 11.731], [1.811, 6.625, 10.995], [6.409, 2.52, 7.985], [6.594, 1.3, 9.046], [6.242, 6.45, 7.625], [2.49, 3.026, 10.135], [8.523, 5.543, 8.604], [9.779, 7.805, 11.405], [10.264, 0.127, 6.426], [8.114, 1.548, 9.579], [5.982, 6.085, 12.195], [2.017, 8.819, 14.617], [7.202, 3.762, 11.455], [7.341, 9.492, 14.396], [9.132, 2.937, 6.089], [0.816, 5.0, 6.013], [6.099, 10.469, 8.236], [6.496, 1.525, 14.43], [6.217, 2.586, 6.36], [9.75, 4.507, 8.478], [0.616, 3.521, 16.202], [9.269, 3.171, 7.693], [0.504, 5.069, 7.611], [4.152, 6.164, 6.301], [0.719, 6.55, 5.448], [4.263, 9.498, 10.51], [3.755, 4.588, 6.532], [8.139, 4.919, 14.485], [2.544, 9.824, 8.606], [3.454, 4.271, 8.096], [2.216, 8.069, 10.458], [7.463, 6.754, 8.618], [2.742, 2.17, 12.526], [8.376, 7.252, 11.979], [3.888, 0.28, 6.612], [4.923, 3.544, 6.033], [3.313, 8.732, 9.499], [9.679, 10.195, 7.888], [4.386, 0.956, 23.969], [3.274, 2.611, 25.599], [0.548, 2.603, 25.794], [4.678, 7.852, 26.089], [3.306, 0.854, 27.55], [8.558, 0.855, 27.551], [0.467, 0.843, 22.048], [1.184, 0.678, 20.229], [0.542, 6.099, 25.798], [8.552, 4.354, 27.565], [3.909, 9.92, 21.967], [1.581, 0.258, 16.933], [6.154, 9.103, 18.402], [9.984, 10.384, 14.817], [9.925, 4.35, 26.09], [3.302, 4.351, 27.56], [0.867, 0.848, 27.609], [2.168, 7.313, 23.153], [3.265, 6.097, 25.602], [6.929, 2.015, 22.88], [8.515, 6.097, 25.604], [0.549, 5.981, 23.349], [8.524, 2.613, 25.604], [0.548, 9.598, 25.79], [6.279, 10.234, 20.755], [4.478, 7.888, 24.0], [2.015, 2.602, 27.182], [8.554, 7.85, 27.555], [9.038, 7.705, 15.102], [6.113, 7.857, 27.619], [0.581, 1.274, 18.533], [9.755, 4.23, 20.509], [4.128, 2.499, 21.469], [9.876, 4.387, 23.994], [4.678, 4.354, 26.089], [7.266, 2.605, 27.186], [5.794, 9.602, 25.798], [9.366, 2.684, 13.617], [9.808, 2.572, 21.709], [0.846, 8.052, 16.778], [9.846, 7.696, 23.92], [4.65, 4.3, 24.031], [5.268, 5.724, 21.904], [0.863, 7.851, 27.614], [1.882, 4.327, 17.762], [6.118, 0.854, 27.612], [9.93, 7.848, 26.086], [6.111, 4.354, 27.618], [5.826, 0.42, 22.608], [4.684, 0.856, 26.086], [3.302, 7.85, 27.557], [7.262, 6.103, 27.19], [5.799, 2.606, 25.797], [8.634, 2.837, 23.355], [5.791, 6.105, 25.803], [2.888, 9.208, 23.505], [3.272, 9.601, 25.601], [3.828, 6.044, 23.437], [8.942, 9.447, 23.466], [5.028, 4.58, 15.484], [2.014, 9.598, 27.182], [9.542, 0.93, 23.846], [8.524, 9.601, 25.602], [3.394, 2.786, 23.326], [0.86, 4.349, 27.616], [9.935, 0.85, 26.084], [7.264, 9.602, 27.184], [4.239, 0.639, 19.123], [3.655, 4.501, 18.813], [2.01, 6.098, 27.186], [7.017, 9.553, 23.304], [4.254, 2.718, 19.466], [8.055, 4.455, 21.808], [0.008, 8.573, 12.615], [8.928, 2.501, 11.269], [8.411, 8.097, 17.845], [7.49, 7.777, 20.617], [7.495, 0.066, 16.625], [2.327, 6.359, 12.519], [8.427, 5.387, 19.435], [0.016, 5.699, 21.547], [4.034, 7.93, 16.731], [6.336, 7.083, 15.973], [6.698, 5.572, 20.615], [1.705, 1.91, 23.063], [6.366, 8.894, 11.753], [0.483, 5.731, 14.256], [10.058, 6.913, 18.282], [4.455, 9.385, 19.87], [5.39, 2.791, 17.692], [4.001, 1.957, 14.691], [6.145, 3.75, 19.888], [8.128, 9.393, 19.721], [7.441, 2.777, 18.032], [6.762, 8.857, 16.326], [9.407, 10.464, 18.736], [8.355, 0.813, 14.48], [2.692, 8.989, 18.732], [2.798, 9.283, 16.714], [8.267, 0.927, 12.235], [2.904, 5.562, 16.688], [4.811, 10.129, 15.537], [4.889, 0.202, 12.856], [0.196, 6.528, 10.981], [10.146, 8.035, 19.735], [0.229, 8.153, 14.678], [1.03, 4.082, 12.194], [1.033, 9.717, 23.024], [9.542, 4.132, 15.237], [7.382, 4.396, 17.126], [2.254, 4.729, 23.191], [8.671, 2.323, 16.139], [2.714, 4.245, 14.143], [9.175, 10.044, 21.521], [5.7, 6.2, 18.623], [4.94, 3.688, 12.85], [2.244, 2.477, 18.509], [4.576, 7.698, 20.498], [5.018, 5.355, 17.071], [9.792, 2.83, 18.867]]}, "structure_after_r2SCAN": {"cell_angstrom": [10.5, 10.5, 33.0], "elements": "O Si O O Si O O O O O O O Si Si O O Si Si O O Si O O O O O O Si Si O Si Si O Si Si Si O Si O O O Si Si O O O O O Si Si O O Si Si O O O O O O Si O O O O Si O O O O Si O O O O Hf O O Hf O O O O O O O Hf O O O O O O Hf O O O O Hf O O O Hf Hf O O Hf Hf O O O O O O O O Hf O Hf O Hf Hf O Hf O Hf O Hf O Hf Hf O Hf O O Hf O Hf Hf O O Hf O Hf O O U O O O O O O O O U O O O U U O O O U U U O U O U O O O O O O U O O U O O O O O O O O O U O", "tags": "111010100010011100000100100111111011000101011111000100100001010010110010122222112211112221212122112212111122211111121222122221212111212122211211111111111111111111111111111111111111111111111111", "positions_angstrom": [[2.494, 5.568, 10.005], [5.312, 0.819, 14.406], [7.722, 1.477, 19.116], [10.174, 3.996, 5.381], [3.801, 3.04, 13.582], [6.128, 1.006, 5.858], [5.895, 0.978, 10.519], [4.032, 7.667, 8.482], [0.287, 7.834, 7.696], [8.171, 8.088, 8.046], [1.089, 5.453, 19.103], [9.475, 1.37, 5.772], [5.433, 10.312, 6.753], [3.434, 4.318, 9.684], [9.701, 8.676, 10.064], [0.486, 1.786, 11.296], [9.619, 8.668, 8.446], [2.504, 10.096, 7.014], [2.319, 4.42, 5.759], [2.261, 8.677, 6.212], [0.765, 8.012, 6.152], [6.777, 7.028, 10.011], [1.303, 0.606, 6.642], [10.314, 9.224, 5.541], [10.244, 5.963, 16.848], [5.412, 8.695, 6.435], [7.575, 3.194, 5.682], [1.855, 5.164, 13.336], [5.446, 10.175, 11.43], [4.908, 4.484, 10.345], [6.872, 7.341, 11.579], [1.771, 2.73, 11.562], [9.95, 3.928, 10.002], [4.936, 7.294, 7.178], [5.852, 4.52, 11.689], [1.869, 6.631, 10.994], [6.409, 2.52, 7.985], [6.594, 1.3, 9.046], [6.242, 6.45, 7.625], [2.632, 3.015, 10.22], [8.523, 5.543, 8.604], [9.835, 7.809, 11.431], [10.264, 0.127, 6.426], [8.121, 1.582, 9.586], [6.051, 6.073, 12.213], [2.262, 8.917, 14.569], [7.306, 3.815, 11.402], [7.663, 9.648, 14.395], [9.132, 2.937, 6.089], [0.816, 5.0, 6.013], [6.099, 10.469, 8.236], [6.751, 1.631, 14.438], [6.217, 2.586, 6.36], [9.75, 4.507, 8.478], [0.893, 3.637, 16.295], [9.269, 3.171, 7.693], [0.504, 5.069, 7.611], [4.152, 6.164, 6.301], [0.719, 6.55, 5.448], [4.28, 9.51, 10.544], [3.755, 4.588, 6.532], [8.507, 5.036, 14.48], [2.544, 9.824, 8.606], [3.454, 4.271, 8.096], [2.232, 8.077, 10.444], [7.463, 6.754, 8.618], [2.822, 2.145, 12.633], [8.426, 7.266, 11.998], [3.888, 0.28, 6.612], [4.923, 3.544, 6.033], [3.336, 8.751, 9.503], [9.679, 10.195, 7.888], [4.985, 1.174, 24.057], [3.854, 2.825, 25.704], [1.128, 2.817, 25.899], [5.258, 8.066, 26.194], [3.886, 1.068, 27.655], [9.138, 1.069, 27.655], [1.014, 1.091, 22.152], [1.672, 0.916, 20.3], [1.122, 6.313, 25.903], [9.132, 4.568, 27.67], [4.439, 10.098, 22.093], [1.956, 0.444, 16.98], [6.384, 9.293, 18.405], [10.298, 10.465, 14.813], [10.505, 4.564, 26.194], [3.882, 4.565, 27.665], [1.448, 1.062, 27.714], [2.701, 7.523, 23.279], [3.846, 6.311, 25.707], [7.504, 2.095, 22.961], [9.096, 6.311, 25.709], [1.101, 6.152, 23.465], [9.105, 2.827, 25.709], [1.129, 9.812, 25.895], [6.801, 10.381, 20.867], [5.018, 8.122, 24.087], [2.596, 2.816, 27.286], [9.135, 8.064, 27.66], [9.308, 7.872, 15.223], [6.694, 8.071, 27.724], [1.027, 1.454, 18.608], [10.216, 4.454, 20.636], [4.498, 2.901, 21.526], [10.409, 4.577, 24.088], [5.258, 4.568, 26.194], [7.847, 2.819, 27.291], [6.375, 9.816, 25.902], [9.525, 2.696, 13.673], [10.322, 2.799, 21.829], [1.175, 8.244, 16.797], [10.432, 7.882, 24.018], [5.233, 4.532, 24.122], [5.756, 5.944, 21.947], [1.444, 8.065, 27.719], [2.249, 4.494, 17.801], [6.698, 1.068, 27.717], [10.51, 8.062, 26.191], [6.691, 4.568, 27.723], [6.422, 0.471, 22.79], [5.264, 1.069, 26.19], [3.883, 8.064, 27.662], [7.842, 6.317, 27.294], [6.379, 2.82, 25.901], [9.156, 3.007, 23.5], [6.372, 6.319, 25.908], [3.385, 9.41, 23.638], [3.853, 9.815, 25.706], [4.372, 6.266, 23.556], [9.574, 9.629, 23.572], [5.528, 4.703, 15.451], [2.595, 9.812, 27.286], [10.113, 1.151, 23.933], [9.105, 9.815, 25.707], [3.955, 3.015, 23.456], [1.441, 4.563, 27.72], [10.515, 1.064, 26.189], [7.845, 9.816, 27.288], [4.702, 0.945, 19.307], [4.004, 4.778, 18.864], [2.591, 6.312, 27.29], [7.645, 9.619, 23.414], [4.648, 3.01, 19.566], [8.514, 4.705, 21.854], [0.063, 8.594, 12.639], [9.012, 2.536, 11.228], [8.727, 8.292, 17.988], [7.963, 7.955, 20.7], [7.901, 0.134, 16.664], [2.489, 6.393, 12.486], [8.879, 5.592, 19.486], [0.609, 5.834, 21.646], [4.194, 7.956, 16.609], [6.645, 7.222, 16.021], [7.152, 5.812, 20.639], [2.289, 2.077, 23.175], [6.397, 8.881, 11.775], [0.732, 5.811, 14.3], [10.406, 7.102, 18.307], [4.878, 9.648, 19.96], [5.832, 3.145, 17.756], [4.237, 1.998, 14.729], [6.604, 3.948, 19.987], [8.591, 9.622, 19.85], [7.901, 2.974, 18.108], [7.111, 8.971, 16.404], [9.896, 10.621, 18.822], [8.643, 0.91, 14.469], [3.183, 9.214, 18.689], [3.111, 9.42, 16.686], [8.392, 0.997, 12.17], [3.327, 5.504, 16.568], [5.166, 10.215, 15.588], [5.064, 0.25, 12.901], [0.256, 6.524, 11.049], [10.552, 8.176, 19.793], [0.494, 8.269, 14.687], [1.192, 4.114, 12.257], [1.519, 9.912, 23.082], [9.829, 4.236, 15.333], [7.961, 4.562, 17.132], [2.806, 4.926, 23.373], [8.984, 2.4, 16.216], [2.947, 4.297, 14.141], [9.681, 10.237, 21.573], [6.191, 6.266, 18.634], [5.07, 3.627, 12.782], [2.666, 2.688, 18.548], [5.006, 7.927, 20.492], [5.398, 5.453, 17.053], [10.201, 2.994, 18.969]]}, "run_times": ["melt and quench of 2 cells with the learned potential PET-MAD, 64 runs (192 atoms): 3,184 to 7,906 s each on 4 vCPUs (AMD EPYC, Intel Xeon).", "r²SCAN relaxation, 128 runs (192 atoms): 1,016 to 10,690 s each on 16 vCPUs (AMD EPYC, Intel Xeon).", "HSE06 single point, 4 runs (192 atoms): 844 to 1,442 s each on 16 vCPUs (AMD EPYC)."]}